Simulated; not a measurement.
{"formula": "Y2IrZnC", "space_group": "P4/mmm", "property": "orbital make-up of the electronic states", "method": {"name": "r²SCAN, with Löwdin's projections of the states", "program": "our DFT code", "known_error": "In our tests on 61 crystals, our DFT code and VASP agreed within 0.05 eV on a centre and 1 point on a share nine times in ten, but another choice of orbitals often changes a share by 10 to 60% of itself, and typically moves a centre by 0.1 eV, or by 0.3 for an early metal's d and 0.7 for a metal's p."}, "notes": ["Our DFT code projects the states on free atoms' orbitals, made orthogonal by Löwdin's method, and our own script averages over energy, so counts and shares are approximate.", "A shell's centre is the mean energy of the middle 80% of its filled states, over all its element's atoms, and its marks are the means around their 10% and 90% points. Its count includes its share of the bonds, so a formally empty shell has one too.", "In our tests against measurement (in arXiv:1505.05245 and arXiv:2007.11150), r²SCAN put the d states of Zn and Cd 1.6 to 3.2 eV too high.", "Energies are from the Fermi level, and states are counted down to −12 eV, or −17 for Y 4d, Zn 3d and C 2p. A shell may have gaps between its marks, so its centre is a mean and needn't be a level. Weight in a distant band can pull a mark far out, and the centre too.", "Densities of states are of both spins, and are converged to about 5%, except beside narrow peaks and in dips. Those at the Fermi level are averaged over about 0.1 eV, so beside a steep edge they take in its tail.", "The rest of the states lies in shells that aren't named, such as most elements' outer s, or in no orbital, as between the atoms. Most metals' empty p shells aren't projected on, so their neighbours' counts and shares take in part of that weight.", "The d shell of Y is wide enough to take in part of the neighbours' states, so its weight in the filled states and at the Fermi level can be too high.", "These states are calculated without spin–orbit coupling, which would split Ir 5d."], "values": {"filled_shells": {"Y 4d": {"electrons_per_atom": 2.2, "centre_eV": -2.68, "lower_mark_eV": -6.7, "upper_mark_eV": -0.5}, "Ir 5d": {"electrons_per_atom": 7.5, "centre_eV": -3.52, "lower_mark_eV": -6.0, "upper_mark_eV": -1.9}, "Zn 3d": {"electrons_per_atom": 10.0, "centre_eV": -7.48, "lower_mark_eV": -7.5, "upper_mark_eV": -7.4}, "C 2p": {"electrons_per_atom": 3.3, "centre_eV": -4.43, "lower_mark_eV": -7.0, "upper_mark_eV": -1.8}}, "states_at_the_fermi_level_per_eV_per_atom": 0.55, "mean_states_per_eV_per_atom_in_ranges_from_the_fermi_level": {"−1.5 to 0 eV": 0.37, "−0.3 to 0 eV": 0.44, "0 to 0.3 eV": 0.44, "0 to 1.5 eV": 0.65}, "shares_at_the_fermi_level_percent": {"Y 4d": 53, "Ir 5d": 18, "C 2p": 7, "the rest": 21}, "states_at_the_fermi_level_per_eV_per_atom_of_its_element": {"Y 4d": 0.73, "Ir 5d": 0.49, "Zn 3d": 0.012, "C 2p": 0.2}}, "structure": {"cell": {"a": 4.99, "c": 3.84}, "sites": [["Y", "2e", 0, 0.5, 0.5], ["Ir", "1a", 0, 0, 0], ["Zn", "1c", 0.5, 0.5, 0], ["C", "1b", 0, 0, 0.5]], "relaxed_in": "r²SCAN", "starting_structure": "a calculated one from the Alexandria database"}, "ground_state": {"method": "r²SCAN", "program": "our DFT code", "energy_above_hull_meV_per_atom": 63, "magnetic_order": "none"}, "notes_on_the_results": {"notes": ["Within 1.5 eV of the Fermi level the density of states, per eV and atom and averaged over about 0.1 eV, is highest (0.91) at the upper end of that range. Within 1.5 eV of the Fermi level it is lowest (0.24) at −0.50 eV."]}, "run_times": {"this_property": ["Our DFT code, r²SCAN single point with density of states (5 atoms, 441 k-points, 2,873-point k-mesh for the density of states): 20 s on 4 vCPUs (AMD EPYC)."]}}